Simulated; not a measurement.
{"formula": "AsP2", "space_group": "C2/m", "property": "relaxed structure and formation energy", "method": {"name": "r²SCAN+rVV10", "program": "dft", "known_error": "On layered crystals in our tests, it missed measured formation enthalpies by 0.08 eV per atom and volumes by 1.9% on average. Its competing phases and elements may have used any of our builds. Put on one zero, their energies agreed within 0.13 meV per atom in nine of ten, but about one magnetic run in fifty ended in another state."}, "notes": ["A learned potential took the relaxation's first steps, and DFT finished it. No distortion of lower symmetry was looked for, except any that an order of spins or orbitals brings, so the crystal may be unstable against one.", "The hull is built from a list of measured and predicted phases of these elements, in the same method. Most of those were relaxed by a learned potential and then loosely by DFT, which in a few left the potential's cell as it was.", "The states at the Fermi level are averaged over about 0.1 eV.", "A label such as P1 counts that element's sites, in the structure's order.", "The formation energy is relative to grey As and black P (measured enthalpies usually start from red P or else from white P, which lies higher).", "Our list of phases has no other structure of this formula, so none was compared."], "structure": {"cell": {"a": 13.883, "b": 3.142, "c": 8.013, "beta": 127.44}, "sites": [["As", "4i", 0.111, 0, 0.1006], ["P", "4i", 0.1162, 0, 0.8132], ["P", "4i", 0.4809, 0, 0.618]], "relaxed_in": "r²SCAN+rVV10", "before_relaxation": {"source": "a calculated one from the Alexandria database", "space_group": "C2/m", "cell": {"a": 14.062, "b": 3.147, "c": 7.996, "beta": 122.36}, "sites": [["As", "4i", 0.1056, 0, 0.0857], ["P", "4i", 0.1137, 0, 0.7972], ["P", "4i", 0.4864, 0, 0.6275]]}}, "values": {"formation_energy_eV_per_atom": 0.123, "energy_above_hull_meV_per_atom": 123, "cohesive_energy_eV_per_atom": 3.26, "band_gap_eV": 0.0, "states_at_fermi_level_per_eV_per_atom": 0.11, "unenhanced_sommerfeld_coefficient_mJ_per_K2_per_mol_of_atoms": 0.26, "density_g_per_cm3": 3.28, "volume_Å3_per_atom": 23.12, "magnetic_order": "none", "dimensions_of_bonding": 2, "is_polar": false, "nearest_neighbours_Å": {"P–P": 2.21, "As–P": 2.35}, "neighbours": {"As": "1 P at 2.35 Å and 1 As at 2.46 Å (P–As–As 97°)", "P1": "2 P at 2.21 Å and 1 As at 2.35 Å", "P2": "3 P (2 at 2.21 and 1 at 2.25 Å)"}, "lowest_mixture_of_other_formulas": [{"formula": "P", "share_of_atoms": 0.667}, {"formula": "As", "share_of_atoms": 0.333}], "energy_above_that_mixture_meV_per_atom": 123}, "notes_on_the_results": {"notes": ["The strongest bonds, judged by their lengths, form layers, and the shortest contact between those is P–P at 3.42 Å.", "No moments survive from a start with parallel spins."]}, "run_times": {"relaxation_and_ground_state": ["The learned potential PET-MAD, first guess at the structure, which DFT may not use (6 atoms): 16 s on 4 vCPUs (AMD EPYC).", "r²SCAN+rVV10 single point, 2 runs (6 atoms): 8 s (288 k-points, light settings) and 10 s (81 k-points, spin-polarised) on 4 vCPUs (AMD EPYC).", "r²SCAN+rVV10 single point (6 atoms, 288 k-points, spin-polarised, light settings): 7 s on 16 vCPUs (AMD EPYC).", "r²SCAN+rVV10 relaxation, 2 runs (6 atoms): 16 s (288 k-points, 10 steps) and 22 s (648 k-points, 9 steps) on 16 vCPUs (AMD EPYC).", "r²SCAN+rVV10 single point with band energies (6 atoms, 320 k-points, bands at 414 k-points): 11 s on 16 vCPUs (AMD EPYC).", "Together these used 17 vCPU-minutes."]}}